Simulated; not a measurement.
{"material": "amorphous C₈₈H₁₂ at 2.649 g/cm³", "nominal_atomic_percent": {"C": 88.0, "H": 12.0}, "how_its_cells_were_made": "Learned potentials (NEPs) cooled 6 melts of about 112 atoms (starting temperature 4000 K) at 35 K/ps, at the stated density. Of several coolings of each, the amorphous one of lowest energy was annealed by the learned potential PET-MAD. The amorphous ones were 1 from NEP89. VASP, in r²SCAN+rVV10 without spin, then relaxed each glass's atoms at 0 K. Springs hindered gas molecules from forming while it was hot. The density is an input. So fast a quench leaves far more dangling bonds than a real film has, and the composition may really crystallise or unmix.", "cell": "Number 1 of 1. One cell's values scatter about the glass's.", "atoms_in_the_cell": {"C": 98, "H": 14}, "structure": {"method": "A learned potential's quench, last relaxed in r²SCAN+rVV10 by our DFT code.", "cubic_cell_side_angstrom": 9.072, "positions_angstrom": {"C": [[3.62, 6.96, 1.74], [3.58, 2.54, 0.76], [3.43, 0.23, 2.07], [9.07, 1.23, 5.61], [8.86, 8.74, 2.46], [7.9, 3.43, 1.08], [5.04, 7.72, 6.64], [4.61, 4.9, 1.04], [2.9, 6.23, 6.27], [0.31, 4.39, 8.87], [4.53, 0.82, 8.34], [2.03, 5.19, 1.6], [0.44, 5.2, 7.57], [5.4, 7.93, 2.9], [1.19, 7.96, 4.27], [8.24, 7.04, 8.54], [8.75, 2.84, 2.15], [7.2, 1.43, 7.79], [8.45, 2.24, 3.33], [7.81, 6.24, 0.66], [6.02, 7.86, 7.6], [7.21, 8.79, 4.28], [6.78, 0.83, 6.46], [5.78, 3.13, 8.9], [2.15, 5.58, 4.0], [1.46, 6.71, 3.53], [8.3, 3.92, 5.78], [7.71, 0.42, 5.45], [0.97, 2.74, 1.5], [1.89, 2.03, 2.35], [7.96, 5.65, 3.0], [5.83, 8.23, 4.36], [7.54, 0.71, 0.0], [2.87, 8.1, 1.61], [3.95, 3.51, 4.2], [5.62, 1.57, 6.08], [5.94, 2.61, 3.36], [0.38, 1.35, 4.13], [2.1, 0.97, 7.4], [4.59, 1.36, 5.1], [4.46, 4.77, 7.61], [4.78, 0.21, 4.26], [8.86, 0.69, 0.34], [0.51, 6.7, 7.91], [8.37, 4.89, 0.77], [5.54, 2.84, 6.62], [4.28, 3.55, 1.75], [1.09, 6.42, 2.0], [2.86, 6.28, 8.68], [1.24, 0.46, 6.29], [2.5, 3.14, 8.92], [2.8, 5.29, 5.26], [3.53, 3.92, 2.95], [4.47, 9.04, 2.99], [3.44, 0.39, 7.56], [0.55, 1.94, 0.11], [1.65, 8.36, 5.61], [6.51, 3.13, 1.07], [0.39, 8.77, 1.22], [6.49, 4.95, 4.52], [2.71, 7.62, 6.17], [5.68, 5.74, 2.0], [3.64, 4.12, 5.41], [6.65, 5.33, 3.08], [7.58, 8.6, 2.89], [3.75, 8.31, 6.81], [5.08, 4.45, 8.79], [3.34, 5.8, 0.94], [3.47, 5.81, 7.52], [8.68, 3.04, 8.82], [7.22, 2.67, 3.95], [8.74, 5.94, 1.81], [5.45, 8.71, 8.72], [4.56, 3.87, 6.5], [1.51, 7.74, 1.04], [1.7, 1.93, 3.82], [6.53, 2.79, 7.7], [8.37, 5.05, 6.59], [5.44, 7.11, 5.35], [2.96, 1.53, 1.72], [5.64, 3.01, 2.09], [8.9, 2.66, 6.34], [7.29, 3.79, 4.84], [6.55, 8.09, 1.89], [4.66, 2.06, 8.99], [1.73, 1.99, 8.35], [0.57, 8.98, 3.62], [4.71, 6.68, 2.64], [1.5, 3.99, 0.7], [6.38, 5.96, 5.47], [8.01, 2.62, 7.59], [7.16, 7.01, 7.53], [7.29, 6.0, 6.55], [4.84, 2.48, 4.21], [2.48, 4.75, 2.91], [6.4, 0.05, 0.74], [1.69, 7.06, 8.76], [6.49, 6.68, 1.16]], "H": [[1.74, 2.92, 4.26], [8.3, 8.05, 8.85], [4.27, 6.2, 3.52], [2.48, 1.31, 4.24], [4.52, 6.73, 4.91], [3.62, 1.48, 5.58], [0.5, 7.25, 6.97], [1.33, 4.87, 7.04], [8.55, 5.59, 3.91], [5.88, 6.83, 0.29], [2.95, 3.72, 8.13], [4.68, 8.07, 0.09], [5.92, 0.91, 1.22], [0.84, 2.89, 6.68]]}}, "density": {"method": "It's an input.", "g_per_cm3": 2.65}, "pressure": {"method": "The static pressure at that density, in r²SCAN+rVV10 by our DFT code.", "known_error": "It was within 1.5 GPa of VASP's in 19 films. It depends on the quench, and isn't a prediction of a deposited film's stress.", "caution": "Some of these results are doubtful; see the notes after them.", "gpa": 12.6, "notes_on_the_results": {"caution": ["At this density the quenched network is strongly compressed, so the values below aren't those of a film that is free of stress."]}}, "thermal_conductivity": {"method": "Calculated by the harmonic theory of Allen and Feldman, in r²SCAN+rVV10 without spin, by our plane-wave PAW DFT code. That relaxed the cell's atoms again at its volume, to 0.003 eV/Å, and found its force constants by perturbation theory, at 500 eV and the k-point (¼, ¼, ¼). They were interpolated to 4×4×4 wavevectors. The long-ranged forces of the Born charges are left out in this cell, where the filled and empty levels at that k-point, which may be a defect's, lie within 0.5 eV, and the levels there are smeared by 0.05 eV. A mode's diffusivity sums its couplings to the others by the heat flux, and we gave that sum's delta function a Gaussian's standard deviation of 2.8 meV, which is four spacings of the lower half of the modes. The modes have Bose–Einstein statistics, and the structure is frozen at every temperature. Anharmonicity, the long free paths of sound waves, any electrons' heat and a film's interfaces are left out.", "known_error": "It failed its check, and can read far too low. For 17 films of silicon nitride, silicon and carbon at room temperature, it gave a median 0.7 of the measured value, and 0.4 to 1.0 for eight in ten. It told them apart no better than one constant does. Hydrogenated silicon came out at a third of the measured value, and a bulk diamond-like carbon at under a tenth. Three carbon films read 0.8 to 1.5 at room temperature, and 0.4 to 0.9 at 100 K.", "cautions": ["Some of these results are doubtful; see the notes after them."], "at_300_k_w_per_m_k": 1.9, "along_x_y_and_z_at_300_k_w_per_m_k": [1.93, 1.77, 1.99], "by_temperature_w_per_m_k": {"100 K": 0.424, "150 K": 0.814, "200 K": 1.22, "250 K": 1.58, "300 K": 1.9, "400 K": 2.38, "500 K": 2.7, "600 K": 2.93}, "notes_on_the_results": {"cautions": ["In this cell, halving or doubling the Gaussian changes the value at 100 K by 30%."]}}, "notes_on_the_results": {"remarks": ["5 of the 6 melts ended with crystallites or stacked layers, and are left out."]}, "run_times": ["r²SCAN+rVV10 relaxation, perturbation theory and Allen–Feldman sums in our DFT code (112 atoms): 334 s on 16 vCPUs (AMD EPYC)."]}